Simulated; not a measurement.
{"formula": "BaIrPdIn2", "space_group": "P4/nmm", "property": "Bader charges", "method": {"name": "r²SCAN, with Bader's analysis of the density", "program": "our DFT code", "known_error": "In our tests on over 100 crystals, our DFT code's and VASP's mean charges of an element differed by 0.01 e in the median, and by about 0.3 e at most, in perchlorates, where our DFT code's match a calculation with all the electrons."}, "notes": ["Sites are numbered by element in the order of the structure's list, and are given only where an element's atoms differ by 0.05 e or more.", "A Bader charge is not an oxidation state: in a salt it's usually smaller, and in an alloy it also counts how the atoms share the space.", "Our own script averages the atoms' charges, and gives any maximum of the density on a bond between two like atoms of a non-metal or metalloid to those atoms.", "Electrons between the atoms, as in an electride, count as an atom's unless the density has a maximum there.", "The values leave out spin–orbit coupling."], "values": {"mean_charges_e": {"Ba": 1.3, "Ir": -1.37, "Pd": -0.75, "In": 0.41}, "charges_of_unlike_sites_e": {"In1": 0.48, "In2": 0.34}, "mean_basin_volumes_Å3": {"Ba": 25.9, "Ir": 29.6, "Pd": 23.7, "In": 20.7}}, "structure": {"origin_choice": 2, "cell": {"a": 4.76, "c": 10.652}, "sites": [["Ba", "2c", 0.25, 0.25, 0.2428], ["Ir", "2c", 0.25, 0.25, 0.6266], ["Pd", "2a", 0.75, 0.25, 0], ["In", "2b", 0.75, 0.25, 0.5], ["In", "2c", 0.25, 0.25, 0.8784]], "relaxed_in": "r²SCAN", "starting_structure": "a calculated one from the Open Quantum Materials Database"}, "ground_state": {"method": "r²SCAN", "program": "our DFT code", "energy_above_hull_meV_per_atom": 40, "magnetic_order": "none"}, "run_times": {"this_property": ["Our DFT code, r²SCAN single point with Bader charges (10 atoms, 384 k-points): 28 s on 4 vCPUs (AMD EPYC)."]}}